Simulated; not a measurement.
{"series": "A surface atom takes its neighbour's end group and leaves with two (the surface: bare Si₀.₅Ge₀.₅(100), with buckled dimers (p(2×2)); the earlier steps: 1 × X₂; the group that moves: X; the atom: Ge)", "what_changes": "the halogen X", "about": "These values are gathered from the members' own records, and the series may have further members that aren't given here. A pair of members is compared in the methods that have both. The methods disagree on it if two put it in opposite orders, each by more than any stated margin, and it's otherwise too close to tell if one is within that margin. Signs are counted likewise. A percentage is null where the mean size is within the margin. Agreement between methods doesn't show that they're right.", "quantities": [{"quantity": "the largest rise on the whole way from the reactants to the products, any desorption included, in eV", "methods_and_checks": ["Plane-wave PAW DFT on slabs in VASP 6.6.1, with no zero-point terms. A learned potential proposed the structures, r²SCAN+rVV10 converged them, and any other method is a single point on those. Against seven measured activation energies of eliminations from silanes, halodisilanes and germanes in the gas, r²SCAN+rVV10 with zero-point terms was off by 0.18 eV on average (8%), and missed our mark on the changes between like reactions (0.28 eV off, or about 100% of their mean size). On those molecules ωB97M-V (7%) and CCSD(T) (5%) met our marks. Taking SiF₂, SiCl₂, GeCl₂ or GeBr₂ out of a whole dimer on a perfect (100) terrace needed about twice the energy that their measured desorption temperatures imply (2.1 eV or 93% more, for an assumed prefactor of 10¹⁴ per second), which missed our mark, so a real face probably loses them by another route. These checks, and any counts of repeated searches, are from calculations in our DFT code, another code. The quickest 26 of 28 steps that were searched afresh in both codes had the same sort of outcome, though in one a search found only a part of the path. Their r²SCAN+rVV10 barriers and other energies differed by a mean 0.018 eV (under 2%), and by at most 0.05 eV but for two reaction energies (0.13 and 0.28 eV), whose searches probably found different products. The other 2 weren't compared. RPBE has no dispersion term, so can put a state that dispersion binds, as it does a large adsorbed molecule, far too high. The methods' agreement is therefore also counted without it."], "members": [{"member": "F", "note": "Its own record lists a doubt.", "r²SCAN+rVV10": 4.68, "HSE06-D3(BJ)": 4.88, "rev-vdW-DF2": 3.87, "RPBE": 3.37}, {"member": "Cl", "note": "Its own record lists a doubt.", "r²SCAN+rVV10": 4.72, "HSE06-D3(BJ)": 5.08, "rev-vdW-DF2": 3.99, "RPBE": 3.28}, {"member": "Br", "note": "No path was found."}], "agreement": {"margin": 0.03, "all methods but RPBE": {"on_each_member's_sign": {"agree": 2, "disagree": 0}, "on_each_pair's_order": {"agree": 1, "disagree": 0}}, "all methods": {"on_each_member's_sign": {"agree": 2, "disagree": 0}, "on_each_pair's_order": {"agree": 0, "disagree": 1}}, "HSE06-D3(BJ) against r²SCAN+rVV10": {"on_each_member's_sign": {"agree": 2, "disagree": 0}, "on_each_pair's_order": {"agree": 1, "disagree": 0}, "mean_difference": 0.28, "mean_absolute_difference_as_percent_of_the_mean_size": 6.0, "mean_absolute_difference_in_changes_between_members_as_percent_of_their_mean_size": 400.0}, "rev-vdW-DF2 against r²SCAN+rVV10": {"on_each_member's_sign": {"agree": 2, "disagree": 0}, "on_each_pair's_order": {"agree": 1, "disagree": 0}, "mean_difference": -0.77, "mean_absolute_difference_as_percent_of_the_mean_size": 16.4, "mean_absolute_difference_in_changes_between_members_as_percent_of_their_mean_size": 200.0}, "RPBE against r²SCAN+rVV10": {"on_each_member's_sign": {"agree": 2, "disagree": 0}, "on_each_pair's_order": {"agree": 0, "disagree": 1}, "mean_difference": -1.37, "mean_absolute_difference_as_percent_of_the_mean_size": 29.3, "mean_absolute_difference_in_changes_between_members_as_percent_of_their_mean_size": 325.0}}}, {"quantity": "the reaction energy, in eV", "methods_and_checks": ["Plane-wave PAW DFT on slabs in VASP 6.6.1, with no zero-point terms. A learned potential proposed the structures, r²SCAN+rVV10 converged them, and any other method is a single point on those. Against seven measured activation energies of eliminations from silanes, halodisilanes and germanes in the gas, r²SCAN+rVV10 with zero-point terms was off by 0.18 eV on average (8%), and missed our mark on the changes between like reactions (0.28 eV off, or about 100% of their mean size). On those molecules ωB97M-V (7%) and CCSD(T) (5%) met our marks. Taking SiF₂, SiCl₂, GeCl₂ or GeBr₂ out of a whole dimer on a perfect (100) terrace needed about twice the energy that their measured desorption temperatures imply (2.1 eV or 93% more, for an assumed prefactor of 10¹⁴ per second), which missed our mark, so a real face probably loses them by another route. These checks, and any counts of repeated searches, are from calculations in our DFT code, another code. The quickest 26 of 28 steps that were searched afresh in both codes had the same sort of outcome, though in one a search found only a part of the path. Their r²SCAN+rVV10 barriers and other energies differed by a mean 0.018 eV (under 2%), and by at most 0.05 eV but for two reaction energies (0.13 and 0.28 eV), whose searches probably found different products. The other 2 weren't compared. RPBE has no dispersion term, so can put a state that dispersion binds, as it does a large adsorbed molecule, far too high. The methods' agreement is therefore also counted without it."], "members": [{"member": "F", "note": "Its own record lists a doubt. It's to the lowest product found. The path's own is +4.68 eV in r²SCAN+rVV10. The lowest product also has Ge36–Si49 formed, which its energy includes.", "r²SCAN+rVV10": 4.57, "HSE06-D3(BJ)": 4.78, "rev-vdW-DF2": 3.72, "RPBE": 3.21}, {"member": "Cl", "note": "Its own record lists a doubt. It's to the lowest product found. The path's own is +4.72 eV in r²SCAN+rVV10. The lowest product also has Ge36–Si49 formed, which its energy includes.", "r²SCAN+rVV10": 4.62, "HSE06-D3(BJ)": 4.97, "rev-vdW-DF2": 3.83, "RPBE": 3.12}, {"member": "Br", "note": "Its own record lists a doubt. It's to the lowest product found. The first search's product gives +4.79 eV in r²SCAN+rVV10. The lowest product also has Ge36–Si49 formed, which its energy includes.", "r²SCAN+rVV10": 4.63, "HSE06-D3(BJ)": 5.05, "rev-vdW-DF2": 3.86, "RPBE": 3.06}], "agreement": {"margin": 0.03, "all methods but RPBE": {"on_each_member's_sign": {"agree": 3, "disagree": 0}, "on_each_pair's_order": {"agree": 2, "disagree": 0, "too_close_to_tell": 1}}, "all methods": {"on_each_member's_sign": {"agree": 3, "disagree": 0}, "on_each_pair's_order": {"agree": 0, "disagree": 3}}, "HSE06-D3(BJ) against r²SCAN+rVV10": {"on_each_member's_sign": {"agree": 3, "disagree": 0}, "on_each_pair's_order": {"agree": 2, "disagree": 0, "too_close_to_tell": 1}, "mean_difference": 0.327, "mean_absolute_difference_as_percent_of_the_mean_size": 7.1, "mean_absolute_difference_in_changes_between_members_as_percent_of_their_mean_size": 350.0}, "rev-vdW-DF2 against r²SCAN+rVV10": {"on_each_member's_sign": {"agree": 3, "disagree": 0}, "on_each_pair's_order": {"agree": 2, "disagree": 0, "too_close_to_tell": 1}, "mean_difference": -0.803, "mean_absolute_difference_as_percent_of_the_mean_size": 17.4, "mean_absolute_difference_in_changes_between_members_as_percent_of_their_mean_size": 133.3}, "RPBE against r²SCAN+rVV10": {"on_each_member's_sign": {"agree": 3, "disagree": 0}, "on_each_pair's_order": {"agree": 0, "disagree": 2, "too_close_to_tell": 1}, "mean_difference": -1.48, "mean_absolute_difference_as_percent_of_the_mean_size": 32.1, "mean_absolute_difference_in_changes_between_members_as_percent_of_their_mean_size": 350.0}}}]}